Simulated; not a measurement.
{"formula": "Mg10Si3O14(OH)4", "space_group": "Pnnm", "property": "the elastic constants, and the bulk, shear and Young's moduli", "method": {"name": "small strains, starting from the crystal as relaxed in r²SCAN+D3", "program": "our DFT code", "run_in": "r²SCAN+D3", "as_run": ["Our DFT code strained the relaxed crystal, in r²SCAN+D3."], "in_general": "The cell is strained slightly along each independent direction, its atoms are relaxed, and the elastic constants are read from the stresses, in the ground state's own method and magnetic order. The moduli are Hill's means for a dense polycrystal at 0 K. They say how a perfect crystal gives at first, and nothing of when it yields or breaks. Our DFT code, VASP or ABINIT gives the forces and stresses, and our own scripts fit the constants to them. Outside our DFT code they also relax the atoms, and they correct VASP's stress for its cutoff."}, "notes": ["Our DFT code strained the relaxed crystal, in r²SCAN+D3."], "structure": {"cell": {"a": 5.076, "b": 13.921, "c": 8.684}, "sites": [["Mg", "4e", 0, 0, 0.3417], ["Mg", "4f", 0, 0.5, 0.3215], ["Mg", "4g", 0.3323, 0.1737, 0], ["Mg", "8h", 0.1576, 0.8235, 0.1759], ["H", "8h", 0.0783, 0.1909, 0.3977], ["Si", "2a", 0, 0, 0], ["Si", "4g", 0.0144, 0.3762, 0], ["O", "4g", 0.0076, 0.2583, 0], ["O", "4g", 0.2939, 0.5857, 0], ["O", "4g", 0.3048, 0.9209, 0], ["O", "8h", 0.0183, 0.2474, 0.3413], ["O", "8h", 0.1451, 0.0734, 0.1455], ["O", "8h", 0.1683, 0.4136, 0.1568]], "relaxed_in": "r²SCAN+D3", "starting_structure": "a published one from the Crystallography Open Database, whose coordinates are uncertain"}, "values": {"bulk_modulus_in_GPa": 156, "shear_modulus_in_GPa": 103, "Young's_modulus_in_GPa": 254}, "notes_on_the_results": {"notes": ["Elastic constants in GPa (atoms relaxed under strains of about 1%, x along a and y in the plane of a and b): C₁₁ = 291, C₁₂ = 72.4, C₁₃ = 96.9, C₂₂ = 320, C₂₃ = 79.6, C₃₃ = 300, C₄₄ = 96.6, C₅₅ = 103, C₆₆ = 96.7.", "A polycrystal, by Hill's mean: bulk modulus 156 GPa, shear modulus 103 GPa, Young's modulus 254 GPa, Poisson's ratio 0.23."]}, "run_times": {"this_calculation": ["Our DFT code, r²SCAN+D3 relaxation in a fixed cell for the elastic constants, 7 runs (70 atoms, 36 k-points): from 14 s (1 step) to 62 s (4 steps) on 16 vCPUs (AMD EPYC), summing to 4.8 min."]}}